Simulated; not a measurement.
{"subject": "Segregation of N as an interstitial to the coincidence interface of C54 TiSi2(001) with N-terminated wurtzite AlN(000-1)", "series": ["Guests as interstitials at the coincidence interface of C54 TiSi2(001) with N-terminated wurtzite AlN(000-1), in which the guest changes", "N as an interstitial at the interfaces of TiSi2 (C54), in which the other material or the faces that meet changes"], "method": "Plane-wave PAW r²SCAN, at a cutoff of 510 eV, with no spin–orbit coupling, zero-point energy or entropy. The periodic cell has 153 sites and one guest for every 0.79 nm² of the interface, 9.5 Å from its images. Its size is fixed, and its second interface, whose atoms are held, is 15.0 Å away across the TiSi2. The learned potential PET-MAD proposed forms at the interface from 66 starts. r²SCAN relaxed 6 of those forms, mostly the likeliest to be lowest. The perfect crystal, in a cell of 96 sites, was searched likewise. The potential also started the guest on the host's sites, with that atom pushed into a hole or onto the face, and in further holes. Forms that DFT found lower from those are included. Throughout, the perfect crystal included, the guest is an added atom. It may prefer another sort of site, which isn't compared here. A guest beside a vacancy wasn't tried, and a large one may lie lower there. Nor was it tried on the sites of the AlN or inside that, where it may lie lower. Relaxations ran to 0.015 eV/Å, looser than the program's default, on 6 k-points with a Gaussian smearing of 0.25 eV. Each energy is a single point on 28 k-points, at a smearing of 0.15 eV, with a search for lower electronic states, extrapolated to no smearing. In those the program solves a few k-points and interpolates to the rest, which isn't its default, and the search's trials take a coarser mesh. The other cells' meshes are about as dense. The other methods are such single points on r²SCAN's lowest structures, scaled to their own volume of TiSi2: PBEsol (480 eV, lengths × 0.996) and RPBE (480 eV, lengths × 1.0114). Neighbours are an element's atoms up to 1.25 times as far as its nearest. A segregation energy is a form's energy less that of the guest's lowest form in the perfect crystal, so a negative one means that the interface binds it. Whether the guest would dissolve or precipitate isn't tested.", "known_errors": "In our tests on 6 cases at interfaces, twice the area moved the lowest segregation energy by 0.04 eV on average (8% of the mean size, and at most 0.11 eV), and the change in the work of separation by 0.07 eV on average (8% of the mean size, and at most 0.18 eV). Harder searches on other potentials found a form over 0.05 eV lower, in the bulk or at the interface, in none of 20 random cases, and on the faces in 4 of 20. None of those tests had a compound wire or SiO2. An added guest in a conducting compound has many forms. ", "lab_check": "Too few measurements could be compared to pass or fail our segregation energies at interfaces. Against the only one, a loosely measured enthalpy at Al's interface with Al₂O₃, r²SCAN bound the guest too weakly, by 57% of the measured size.", "clean_interface": {"method": "r²SCAN", "surface_cells_of_wire_and_partner": [4, 9], "angle_between_their_shortest_lattice_vectors_deg": 0.1, "wire_strain_percent": 0, "partner_principal_strains_percent": [2.5, 1.9], "wire_thickness_A": 15.0, "partner_thickness_A": 10.2, "wire_atoms_in_a_full_layer": 12, "wire_atoms_added_at_the_interface": -3, "wires_outer_layers": [{"atoms": 9, "spacing_from_the_partners_first_layer_A": 1.87}], "pairs_across_the_interface": {"Si-Al": {"shortest_A": 2.66, "within_2.78_A": {"pairs_per_nm2": 6.4, "mean_A": 2.73}}, "Si-N": {"shortest_A": 1.81, "within_2.18_A": {"pairs_per_nm2": 7.6, "mean_A": 1.86}}, "Ti-Al": {"shortest_A": 2.98, "within_3.37_A": {"pairs_per_nm2": 11.4, "mean_A": 3.1}}, "Ti-N": {"shortest_A": 2.06, "within_2.77_A": {"pairs_per_nm2": 3.8, "mean_A": 2.1}}}, "work_of_separation_J_m2": 3.67, "parted_face": "The faces keep the interface's own arrangement or number of atoms, so they aren't both perfect.", "work_of_adhesion_against_a_perfect_face_J_m2": 3.33, "work_of_parting_one_layer_within_the_wire_J_m2": 2.98, "found_by": "learned potentials' searches over translations and the number of the wire's formula units, with the lowest forms relaxed in r²SCAN. The orientation and termination were chosen, and the interface was kept sharp.", "antisites": "Unlike atoms of the wire have changed places beside the clean interface, so some may lie on the other element's sites. Sites here are named by their atoms in the clean cell. So a guest or vacancy in such an atom's place is really on the other sublattice, and its binding includes that antisite's removal, while the other element in its place restores the crystal's order."}, "in_the_perfect_crystal": [{"form": "interstitial", "r²SCAN": {"nearest_site_of_the_clean_cell_A": 1.45, "guest_to_neighbours_A": {"Si": [1.74, 1.74], "Ti": [1.88, 2.3, 2.3]}, "guest_Voronoi_volume_A3": 9.1, "largest_move_of_the_host_A": 0.33, "guest_Bader_charge_e": -2.22}}, {"form": "interstitial", "r²SCAN": {"nearest_site_of_the_clean_cell_A": 1.62, "guest_to_neighbours_A": {"Si": [1.81, 1.84, 1.91], "Ti": [1.89, 2.32]}, "guest_Voronoi_volume_A3": 8.6, "largest_move_of_the_host_A": 0.32, "guest_Bader_charge_e": -2.31, "above_the_lowest_eV": 0.63}}], "at_the_interface": [{"form": "interstitial, 1.6 Å from the plane", "such_places_per_nm2": 1.27, "r²SCAN": {"nearest_site_of_the_clean_cell_A": 1.35, "guest_to_neighbours_A": {"Si": [1.77, 1.95], "Ti": [2.1, 2.14, 2.15]}, "guest_Voronoi_volume_A3": 10.2, "largest_move_of_the_host_A": 0.47, "guest_Bader_charge_e": -2.14, "segregation_energy_eV": -2.11}}, {"form": "interstitial, 2.1 Å from the plane", "such_places_per_nm2": 1.27, "r²SCAN": {"nearest_site_of_the_clean_cell_A": 1.73, "guest_to_neighbours_A": {"Si": [1.78, 1.82, 1.88], "Ti": [2.05]}, "guest_Voronoi_volume_A3": 11.4, "largest_move_of_the_host_A": 0.35, "guest_Bader_charge_e": -2.34, "segregation_energy_eV": -2.09}}, {"form": "interstitial, 1.6 Å from the plane", "such_places_per_nm2": 1.27, "r²SCAN": {"nearest_site_of_the_clean_cell_A": 1.36, "guest_to_neighbours_A": {"Si": [1.77, 1.93], "Ti": [2.1, 2.12, 2.13]}, "guest_Voronoi_volume_A3": 10.2, "largest_move_of_the_host_A": 0.48, "guest_Bader_charge_e": -2.15, "segregation_energy_eV": -2.03}}, {"form": "interstitial, 2.1 Å from the plane", "such_places_per_nm2": 1.27, "r²SCAN": {"nearest_site_of_the_clean_cell_A": 1.37, "guest_to_neighbours_A": {"Si": [1.78, 1.81, 1.91], "Ti": [2.15]}, "guest_Voronoi_volume_A3": 12.1, "largest_move_of_the_host_A": 0.45, "guest_Bader_charge_e": -2.32, "segregation_energy_eV": -1.81}}, {"form": "interstitial, 1.1 Å from the plane", "such_places_per_nm2": 1.27, "r²SCAN": {"nearest_site_of_the_clean_cell_A": 1.78, "guest_to_neighbours_A": {"Si": [1.78, 1.79], "Ti": [1.99, 2.06]}, "guest_Voronoi_volume_A3": 10.5, "largest_move_of_the_host_A": 0.17, "guest_Bader_charge_e": -2.18, "segregation_energy_eV": -1.7}}, {"form": "interstitial, 1.2 Å from the plane", "such_places_per_nm2": 1.27, "r²SCAN": {"nearest_site_of_the_clean_cell_A": 1.82, "guest_to_neighbours_A": {"Si": [1.77, 1.77], "Ti": [2.0, 2.02]}, "guest_Voronoi_volume_A3": 10.7, "largest_move_of_the_host_A": 0.19, "guest_Bader_charge_e": -2.15, "segregation_energy_eV": -1.68}}], "lowest_form": {"segregation_energy_eV": {"r²SCAN": -2.11, "PBEsol": -2.11, "RPBE": -1.95}, "agreement": "The methods agree on the sign. In r²SCAN, PBEsol and RPBE the interface binds the guest. They span 0.16 eV, or 8% of the largest."}, "cohesion": {"method": "The cell is parted between its two materials by 13 Å of vacuum, with a dipole correction, and relaxed. The change in the work of separation is the guest's energy on the faces less that in its lowest form at the interface (Rice and Wang's measure), so a positive one strengthens it and a negative one embrittles it. This is ideal brittle parting, with no plasticity, and it matters only as far as the guest gathers there. r²SCAN relaxed 12 of the potential's forms on the faces. The two materials stay joined at the cell's second interface.", "lab_check": "This sort missed its lab check, of the sign of a guest's effect on adhesion. With the guest in the lowest form that counted on either face, r²SCAN (in some cases r²SCAN+rVV10) had the right sign in 12 of 13 cases where it lowers a measured adhesion, and in 6 of 11 where it raises one (3 of 11 before we found values on oxides' faces unsound, and stopped counting them). With the guest kept on the wire's face those were 9 of 13 and 9 of 11. Most of the measurements are loose, and a bare face can be far more reactive than a real one.", "doubts": ["Some of these results are doubtful; see the notes after them."], "with_the_guest_on_the_face_of_the_wire": {"form": "added, 0.4 Å beneath the outermost plane of the face of TiSi2, though open to the vacuum, with an atom of Si pushed out of its site", "r²SCAN": {"site_without_the_guest": {"neighbours": "3 Si at a mean 2.66 Å and 3 Ti at a mean 2.63 Å"}, "guest_to_the_pushed_atom_A": 4.34, "guest_off_that_site_A": 2.61, "guest_to_neighbours_A": {"Si": [1.73], "Ti": [1.97, 2.03, 2.31]}, "largest_move_of_the_host_but_for_the_pushed_atom_A": 1.0, "guest_Bader_charge_e": -1.93, "change_in_work_function_eV": -0.03, "segregation_energy_eV": -2.65}, "change_in_work_of_separation_eV_per_guest": {"r²SCAN": -0.54, "PBEsol": -0.41, "RPBE": -0.69}, "at_this_coverage": {"r²SCAN": {"J_m2": -0.11, "percent_of_the_clean_work": -3.0}}, "agreement": "The methods agree on the sign. In r²SCAN, PBEsol and RPBE it lowers the work of separation of the interface. They span 0.28 eV, or 41% of the largest."}, "with_the_guest_on_the_face_of_the_other_material": {"form": "added, 2.4 Å beyond the outermost plane of the face of AlN", "r²SCAN": {"guest_to_neighbours_A": {"N": [1.09]}, "largest_move_of_the_host_A": 1.36, "guest_Bader_charge_e": 0.14, "change_in_work_function_eV": 0.23, "segregation_energy_eV": -0.9}, "change_in_work_of_separation_eV_per_guest": {"r²SCAN": 1.21, "PBEsol": 0.92, "RPBE": 0.22}, "at_this_coverage": {"r²SCAN": {"J_m2": 0.25, "percent_of_the_clean_work": 6.7}}, "agreement": "The methods agree on the sign. In r²SCAN, PBEsol and RPBE it raises the work of this parting, which isn't the easiest. They span 0.99 eV, or 82% of the largest."}, "notes_on_the_results": {"doubts": ["In a form that counts on the faces, the pushed Si atom lies 4.3 Å from the guest. So they're nearly two separate defects, which may gain more by parting further than was allowed.", "Relaxed again without the guest, the host of the form on the TiSi2 ends in another form, 0.44 eV below the clean parted cell in r²SCAN. The guest's energies there count from that host. If it takes that form only once the guest has gone, they're too high by as much.", "A form that counts on the faces moves three or more of the host's atoms by over 0.6 Å in this narrow cell, so its energy may depend on the coverage. ", "In r²SCAN, PBEsol and RPBE, on the faces, the cell without the guest is magnetic, and the guest can change its moments.", "The clean TiSi2 parts more easily within itself, so this isn't where the joint would break, and its own atoms may also gain by staying on the other face.", "So its faces are metastable, and the value of a guest that disturbs them is unsure by up to about 1.1 eV."]}}, "structure": {"about": "The lowest form at the interface, relaxed in r²SCAN, in Å, from the guest outwards. The interface is normal to z.", "cell": [[9.515, 0.0, 0.0], [4.715, 8.265, 0.0], [1.303, 1.547, 25.13]], "atoms": "N 0.00 0.00 0.00; Si -1.11 1.20 0.67; Si 0.84 0.61 -1.65; Ti 1.75 1.02 0.56; Ti -0.06 -2.08 0.52; Ti -1.51 -0.58 -1.41; Si 1.01 -2.17 -1.68; N -1.49 0.85 2.41; Al 0.10 -0.11 3.08; Si -1.69 2.20 -1.55; N 1.68 0.78 2.61; N 0.05 -1.91 2.62; Si 0.28 3.16 0.82; Si 2.70 -2.01 0.70; Si -2.62 -2.31 0.56; Ti 3.21 -0.61 -1.43; Si -1.37 -3.28 -1.53; Si -0.30 -1.32 -3.65; Ti -0.38 1.42 -3.64; Si 3.08 2.11 -1.52; Ti 0.93 3.66 -1.46; Si -3.90 0.65 -1.43; Si 2.08 0.01 -3.70; Al -3.10 -0.11 2.91; Al -1.53 2.68 3.07; N -3.12 -1.94 2.37; Al 1.69 2.62 3.08; N 0.07 3.59 2.57; Al -1.51 -2.87 3.03; Al 3.28 -0.09 3.02; Al 1.64 -2.80 3.09; N 3.25 -1.94 2.46; Si -2.76 0.04 -3.64; Si 4.39 1.21 0.55; Si -3.93 -1.89 -1.45; Ti 3.20 3.55 0.57; N 0.07 -0.09 4.97; Si 2.03 2.82 -3.64; Ti 2.14 -2.74 -3.70; Ti -2.71 -2.68 -3.61; Si -2.70 2.86 -3.67; N 4.85 0.84 2.36; Si -0.32 -4.09 -3.64; N 3.25 3.56 2.62; N -3.09 -0.10 4.85; Al -1.53 0.80 5.49; Si -0.37 0.04 -5.79; Al 0.06 -1.93 5.47; N -1.53 2.64 4.95; Al 1.68 0.81 5.51; Ti 4.40 1.42 -3.60; N 1.65 2.64 4.98; N -1.52 -2.86 4.95; N 3.28 -0.11 4.93; N 1.68 -2.85 4.97; Al -4.67 -2.83 3.00; Al 4.82 2.65 3.04; Ti 2.05 1.45 -5.77; Si 2.10 -1.32 -5.79; Si -5.04 -1.29 -3.60; Ti -0.30 -2.71 -5.79; Si -0.31 2.84 -5.76; Si -2.66 -1.30 -5.77; Al 0.08 3.56 5.49; Ti -2.71 1.44 -5.79; Al -3.08 -1.93 5.47; Ti 5.49 3.40 -1.43; Al 3.27 -1.93 5.50; Si -6.15 -3.50 -1.22; Si 4.41 0.04 -5.75; Al 3.24 3.56 5.50; N -4.67 -2.85 4.91; Al 4.85 0.81 5.52; N 4.84 2.63 4.94; Si 2.04 -4.11 -5.82; Si -5.11 -4.12 -3.61; Si -2.72 -4.07 -5.76; Si 6.32 4.09 0.76; N -1.53 0.79 7.38; N 0.08 -1.94 7.37; N 1.68 0.80 7.43; N 6.42 3.62 2.53; Si 4.46 2.81 -5.78; Al 0.07 -0.12 7.94; Ti 0.88 -0.62 -7.89; Si -1.47 0.80 -7.93; Ti -5.06 -2.70 -5.75; N 0.07 3.55 7.38; N -3.08 -1.93 7.37; Si 0.83 2.13 -7.90; Si -1.53 -2.00 -7.90; N 3.27 -1.93 7.38; Al -1.52 2.63 7.90; Al 1.67 -2.86 7.87; Si 3.28 0.80 -7.86; Al -1.50 -2.87 7.93; Al -3.10 -0.12 7.99; Al 1.65 2.64 8.00; Al 3.25 -0.12 8.02; Si 0.93 -3.39 -7.94; Si 3.24 -2.05 -7.87; Ti -1.51 3.50 -7.93; Ti -3.89 -0.60 -7.90; N 3.24 3.55 7.42; N 4.83 0.80 7.43; Al 6.39 3.56 5.50; Ti 3.23 3.53 -7.89; Si -3.83 -3.35 -7.89; Al -4.66 -2.87 7.90; Al 4.82 2.64 8.01; N 0.06 -0.14 9.85; Si 5.58 2.14 -7.94; Si 0.88 0.78 -10.01; Ti -1.51 -0.61 -10.06; N -1.53 2.61 9.76; Si 0.85 -2.00 -10.01; N 1.66 -2.87 9.74; N -1.49 -2.87 9.83; N -3.10 -0.14 9.89; N 6.39 3.55 7.38; N 1.63 2.64 9.97; Si -1.58 2.13 -10.11; Ti 3.26 -0.61 -9.91; N 3.24 -0.15 9.98; Al 0.12 -1.98 10.36; Al -1.50 0.82 10.42; Al 1.62 0.78 10.51; Si -1.44 -3.35 -10.04; Si 3.23 2.13 -10.00; Si -3.82 0.79 -10.05; Si -3.92 -2.00 -10.02; Al -0.02 3.59 10.40; Al -3.10 -2.00 10.41; Al 3.27 -2.08 10.39; N -4.66 -2.88 9.75; Ti 0.91 -4.74 -10.16; N 4.83 2.64 9.96; Al 3.23 3.60 10.50; Al 4.86 0.79 10.55; Ti -3.86 -4.74 -10.05; Si 2.13 0.09 -12.00; Si -0.15 -1.18 -12.14; Ti -0.26 1.46 -12.17; Si -6.20 -3.35 -10.06; Si -2.76 0.02 -12.26; Ti 2.07 -2.59 -12.13; Si 2.06 2.73 -12.14; Ti -2.69 -2.63 -12.11; Al 6.49 3.61 10.39; Si -0.47 -3.99 -12.25; Ti 4.40 1.47 -12.12; Si -2.75 2.90 -12.54; Si -5.16 -1.20 -12.11; Si -4.98 -3.97 -12.25"}, "run_times": ["relaxations with the learned potential PET-MAD, which propose the guest's sites, 4 runs (96 to 153 atoms): 178 to 523 s each on 16 vCPUs (AMD EPYC).", "r²SCAN relaxation, 20 runs (96 to 154 atoms): 71 to 1,371 s each on 8 vCPUs (AMD EPYC, Intel Xeon).", "r²SCAN single point, with a search for lower electronic states, in the DFT code, 3 runs (96 to 97 atoms): 318 to 489 s each on 8 vCPUs (AMD EPYC).", "PBEsol stresses of the perfect crystal, for its lattice, in the DFT code (6 atoms): 76 s on 16 vCPUs (AMD EPYC).", "PBEsol single point, with a search for lower electronic states, in the DFT code, 2 runs (96 to 97 atoms): 182 to 287 s each on 8 vCPUs (AMD EPYC).", "RPBE stresses of the perfect crystal, for its lattice, in the DFT code (6 atoms): 59 s on 16 vCPUs (AMD EPYC).", "RPBE single point, with a search for lower electronic states, in the DFT code, 2 runs (96 to 97 atoms): 148 to 249 s each on 8 vCPUs (AMD EPYC).", "r²SCAN single point, with a search for lower electronic states, in the DFT code, 6 runs (153 to 154 atoms): 48 to 158 s each on one H100.", "r²SCAN single point, with a search for lower electronic states, in the DFT code, 6 runs (154 atoms): 516 to 924 s each on 16 vCPUs (AMD EPYC, Intel Xeon).", "PBEsol single point, with a search for lower electronic states, in the DFT code (154 atoms): 392 s on 16 vCPUs (Intel Xeon 6975P-C).", "PBEsol single point, with a search for lower electronic states, in the DFT code, 6 runs (153 to 154 atoms): 33 to 106 s each on one H100.", "RPBE single point, with a search for lower electronic states, in the DFT code (154 atoms): 276 s on 16 vCPUs (AMD EPYC).", "RPBE single point, with a search for lower electronic states, in the DFT code, 6 runs (153 to 154 atoms): 29 to 74 s each on one H100.", "r²SCAN relaxation, 21 runs (153 to 154 atoms): 37 to 92 s each on one H100.", "r²SCAN relaxation, 6 runs (153 to 154 atoms): 727 to 4,766 s each on 16 vCPUs (AMD EPYC, Intel Xeon, Intel Xeon Platinum 8259CL)."]}